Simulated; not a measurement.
{"formula": "Ti3Mn2Ir", "space_group": "P4/mmm", "property": "magnetic ground state among collinear orders", "method": {"name": "r²SCAN", "program": "dft", "known_error": "On metals of V to Ni other than oxides and halides in our tests, it told rightly whether a magnet has a net moment or is an antiferromagnet in 82 of 96, made strong magnets' net moments 14% too large on average, and gave moments to 13 of 22 that have no magnetic order. Its competing phases and elements may have used any of our builds. Put on one zero, their energies agreed within 0.13 meV per atom in nine of ten, but about one magnetic run in fifty ended in another state."}, "notes": ["The moments are spins alone, and a site's is that within a sphere whose radius is about 0.4 of its atom's shortest bond.", "A label such as Ti1 counts that element's sites, in the structure's order.", "The values with spin–orbit coupling rest on a further run, with no atom moved and the spins started along c. All the others leave it out.", "Moments that are too large can reverse the polarisation's sign, as they do in iron.", "In our tests r²SCAN made most magnetic metals' net moments too large, a few by over half. A weak moment can be several times too large, and even a large one may not be real."], "caution": "Some of these results are doubtful; see the notes after them.", "structure": {"cell": {"a": 3.008, "c": 9.093}, "sites": [["Ti", "1a", 0, 0, 0], ["Ti", "2g", 0, 0, 0.3208], ["Mn", "2h", 0.5, 0.5, 0.1653], ["Ir", "1d", 0.5, 0.5, 0.5]], "relaxed_in": "r²SCAN", "starting_structure": "a calculated one from the Alexandria database"}, "values": {"magnetic_order": "ferrimagnetic", "kind_of_order_is_decided_in_this_method": true, "net_moment_μB_per_formula_unit": 0.69, "magnetisation_T": 0.098, "site_moments_μB": {"Ti1": -0.52, "Ti2": -0.32, "Mn": 1.1, "Ir": 0.04}, "spin_polarisation_at_fermi_level_percent": -64, "with_spin_orbit": {"sizes_of_spin_moments_μB": {"Ti": {"from": 0.32, "to": 0.52}, "Mn": 1.11}, "net_spin_moment_μB_per_formula_unit": 0.7}, "without_it_on_the_same_k_points": {"sizes_of_spin_moments_μB": {"Ti": {"from": 0.32, "to": 0.52}, "Mn": 1.1}, "net_spin_moment_μB_per_formula_unit": 0.68}, "list_of_orders": [{"order": "the ground state's order (spins opposed in all of the Mn–Ti1 pairs at 2.60 Å, none of the Mn–Mn pairs at 3.01 Å and none at 6.09 Å)", "energy_meV_per_magnetic_atom": 0}, {"order": "spins opposed in all of the Mn–Ti1 pairs at 2.60 Å, none of the Mn–Mn pairs at 3.01 Å and all at 6.09 Å", "energy_meV_per_magnetic_atom": 7.9}, {"order": "spins opposed in 1/5 of the Mn–Mn pairs at 3.01 Å and none at 6.09 Å (no moment on Ti and 0.7 μB on Mn)", "energy_meV_per_magnetic_atom": 40}]}, "ground_state": {"method": "r²SCAN", "program": "dft", "energy_above_hull_meV_per_atom": 25}, "notes_on_the_results": {"notes": ["By their coarse meshes of k-points, the list's energies can be several meV off.", "The polarisation is averaged over about 0.1 eV, and is negative since it favours the minority spin.", "This is the lowest state found from 21 collinear starts. The list's distances and energies, per Mn, are from rougher runs with fewer k-points, on the structure relaxed from parallel spins. Some spins of a parallel start turned over by themselves, so there is no relaxed parallel state to compare with. The list leaves out further states, from +49 up."]}}